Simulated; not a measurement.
{"formula": "V2O3", "space_group": "C2/c", "property": "Raman spectrum", "method": {"name": "harmonic modes at Γ, from force constants by displacements in r²SCAN+U", "program": "The DFT code, with our own scripts for the modes and their symmetries", "known_error": "In our tests on 11 magnets with a gap, ten of them with a U, half of 62 measured Raman lines were met within 1.2%, and nine in ten within 3.8%."}, "notes": ["Only a few kinds of bond are examined in naming a mode's motion, so it may also stretch others.", "Scattering by magnons is left out.", "The remaining notes are on the crystal's structure and ground state.", "In our tests on oxides, the gap in r²SCAN with a U missed measured ones by 0.5 eV on average, and was about as often too wide as too narrow.", "r²SCAN+U can choose the wrong magnetic order, or give one to a crystal that really has none."], "caution": "The crystal's structure or ground state is in some doubt; see the notes after the results.", "structure": {"cell": {"a": 8.631, "b": 5.074, "c": 5.545, "beta": 123.34}, "sites": [["V", "8f", 0.0955, 0.2469, 0.0482], ["O", "4e", 0, 0.0696, 0.25], ["O", "8f", 0.1527, 0.4, 0.7579]], "relaxed_in": "r²SCAN+U (U = 1 eV on V)", "starting_structure": "a measured one from the Crystallography Open Database"}, "values": {"lines_allowed_by_symmetry": 15, "strongest_line_cm-1": null, "strongest_line_percent_of_area": null, "strongest_line_efficiency_1e-9_per_cm_per_sr": null, "total_efficiency_1e-9_per_cm_per_sr": null, "lines": [{"frequency_cm-1": 221, "symmetry": "Bg", "kinetic_energy_and_motion": "V 97%"}, {"frequency_cm-1": 233, "symmetry": "Bg", "kinetic_energy_and_motion": "V 86%"}, {"frequency_cm-1": 257, "symmetry": "Ag", "kinetic_energy_and_motion": "V 96%"}, {"frequency_cm-1": 285, "symmetry": "Bg", "kinetic_energy_and_motion": "O 88%"}, {"frequency_cm-1": 293, "symmetry": "Ag", "kinetic_energy_and_motion": "V 97%"}, {"frequency_cm-1": 338, "symmetry": "Ag", "kinetic_energy_and_motion": "O 95%"}, {"frequency_cm-1": 342, "symmetry": "Bg", "kinetic_energy_and_motion": "V 62%, O 38%"}, {"frequency_cm-1": 345, "symmetry": "Ag", "kinetic_energy_and_motion": "V 87%"}, {"frequency_cm-1": 416, "symmetry": "Bg", "kinetic_energy_and_motion": "O 63%, V 37%"}, {"frequency_cm-1": 457, "symmetry": "Bg", "kinetic_energy_and_motion": "O 99%"}, {"frequency_cm-1": 459, "symmetry": "Ag", "kinetic_energy_and_motion": "O 93%; stretches V–O"}, {"frequency_cm-1": 512, "symmetry": "Ag", "kinetic_energy_and_motion": "O 96%; stretches V–O"}, {"frequency_cm-1": 573, "symmetry": "Bg", "kinetic_energy_and_motion": "O 95%; stretches V–O"}, {"frequency_cm-1": 596, "symmetry": "Ag", "kinetic_energy_and_motion": "O 96%; stretches V–O"}, {"frequency_cm-1": 651, "symmetry": "Bg", "kinetic_energy_and_motion": "O 100%; stretches V–O"}], "optical_modes_by_where_symmetry_allows_them": {"Raman": "7Ag + 8Bg", "infrared": "6Au + 6Bu"}}, "ground_state": {"method": "r²SCAN+U", "program": "dft", "energy_above_hull_meV_per_atom": 0, "magnetic_order": "antiferromagnetic"}, "notes_on_the_results": {"notes": ["The lines' areas aren't calculated. The DFT code gives a magnet's only in a GGA, and in PBEsol without a U this one has no gap, or almost none.", "A separate calculation of its harmonic spectrum, by frozen waves, found no imaginary mode at its own wavevectors.", "The remaining notes are on the crystal's structure and ground state.", "Against the structure on which the magnetic orders were first compared, the lowest one's relaxation strains the crystal by up to 2.5% and shifts atoms by up to 0.07 Å."]}, "run_times": {"this_property": ["r²SCAN+U finite-difference Γ-point phonons with their ground state (20 atoms, 120 k-points, spin-polarised): 35 min on 16 vCPUs (AMD EPYC).", "PBEsol single point (20 atoms, 48 k-points, spin-polarised): 11 s on 4 vCPUs (Intel Xeon).", "Together these used 9.4 vCPU-hours."]}}